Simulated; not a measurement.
{"formula": "GeSi3", "space_group": "P-4m2", "property": "thermal expansion", "method": {"name": "the quasi-harmonic approximation to first order (Grüneisen's relation), by finite displacements in r²SCAN", "program": "The DFT code for the forces and stresses, with our own scripts for the phonons and their sums", "known_error": "In our test of r²SCAN on 31 insulators without moments, mostly simple and all bonded in three dimensions, the mean coefficient near 300 K was typically 9% from the measured one, and nine in ten were within 20%, while the seven whose axes were compared, all uniaxial, were typically 1 × 10⁻⁶/K off along an axis and 4 at worst, which a crystal that expands more may exceed."}, "notes": ["The phonons are frozen waves at 8 special wavevectors, in supercells of up to 24 atoms, with the crystal pulled and pushed by up to 0.8%.", "The modes and the stiffness are kept as at 0 K, so above 300 K a real crystal's coefficient usually rises further than these do.", "The full quasi-harmonic approximation, which lets the crystal soften as it swells and here, as a simplification, takes each frequency as a straight line in the strain, tends to overshoot in insulators.", "The listed modes are at the volume of 0 K, and their Grüneisen parameters are for pressure from all sides. A single mode's is less sure than a group's, above all at a low frequency.", "Left out are defects, melting and other changes of phase, and any anharmonicity beyond the modes' shift with strain.", "A mean coefficient is over the directions, and at one temperature unless a range is named. The bulk moduli are Reuss's bound. Those at 0 and 300 K are the static lattice's at those temperatures' volumes, so they have only the softening that comes from swelling. The modes are grouped by frequency, and their Grüneisen parameters are weighted by heat capacity. Those, the thermal pressures and any compliances are at the volume of 0 K with zero-point motion, and the mean coefficient is the thermal pressure over three times the modulus there.", "Wavevectors q are in the reciprocal axes of the conventional cell."], "structure": {"cell": {"a": 3.885, "c": 5.493}, "sites": [["Ge", "1a", 0, 0, 0], ["Si", "1c", 0.5, 0.5, 0.5], ["Si", "2g", 0, 0.5, 0.2549]], "relaxed_in": "r²SCAN", "starting_structure": "an ordered model of a disordered alloy, made by putting other elements into a structure from the Materials Project or the Crystallography Open Database and relaxing it with the learned potential PET-OMat"}, "values": {"mean_linear_expansion_at_300_K_1e-6_per_K": 3.7, "expansion_by_axis_at_300_K_1e-6_per_K": {"a": 3.6, "b": 3.6, "c": 3.7}, "thermal_pressure_by_axis_at_300_K_MPa_per_K": {"a": 0.98, "b": 0.98, "c": 0.98}, "compliances_at_0_K_per_TPa": {"S11 + S12": 5.78, "S13": -2.06, "S33": 7.88}, "mean_linear_expansion_by_temperature_1e-6_per_K": {"100 K": 0.3, "200 K": 2.5, "300 K": 3.7, "400 K": 4.2, "500 K": 4.5, "700 K": 4.8, "1000 K": 4.9, "1300 K": 5.0}, "mean_linear_expansion_from_300_to_1000_K_1e-6_per_K": 4.6, "fully_quasi_harmonic_expansion_at_300_K_1e-6_per_K": 3.7, "mean_gruneisen_parameter_at_300_K": 0.6, "mean_frequency_by_third_of_the_modes_cm-1": {"lowest": 131, "middle": 318, "highest": 448}, "gruneisen_parameter_by_third_of_the_modes": {"lowest": -0.2, "middle": 1.0, "highest": 1.2}, "part_of_mean_expansion_by_third_of_the_modes_1e-6_per_K": {"lowest": -0.5, "middle": 2.0, "highest": 2.1}, "thermal_pressure_at_300_K_MPa_per_K": 0.98, "zero_point_swelling_percent_of_volume": 0.46, "volume_at_300_K_Å3_per_atom": 20.85, "density_at_300_K_g_per_cm3": 3.12, "static_bulk_modulus_GPa": 91, "bulk_modulus_at_0_K_GPa": 89, "bulk_modulus_at_300_K_GPa": 89, "heat_capacity_at_constant_pressure_at_300_K_J_per_K_mol_atoms": 20.7, "specific_heat_at_300_K_J_per_g_K": 0.527, "calculated_wavevectors": [{"at": "q = (1/6, 0, 1/6)", "percent_of_zone": 14.8, "modes_as_cm-1_and_gruneisen_parameter": [[64, -0.1], [65, -0.1], [126, 0.9], [136, -1.0], [178, -0.03], [283, 1.06], [376, 1.24], [389, 1.28], [407, 1.11], [473, 1.05], [484, 1.19], [486, 1.15]]}, {"at": "q = (1/6, 0, 1/2)", "percent_of_zone": 7.4, "modes_as_cm-1_and_gruneisen_parameter": [[94, -0.4], [118, 0.1], [129, -0.5], [138, 0.4], [202, 0.73], [240, 1.08], [387, 1.2], [389, 1.2], [404, 1.04], [469, 1.22], [475, 1.28], [478, 1.1]]}, {"at": "q = (1/2, 0, 1/6)", "percent_of_zone": 7.4, "modes_as_cm-1_and_gruneisen_parameter": [[100, -0.5], [136, 0.2], [137, -0.6], [153, 0.2], [248, 0.88], [283, 0.82], [376, 1.21], [388, 1.12], [390, 1.2], [443, 1.36], [472, 1.22], [475, 1.28]]}, {"at": "R", "percent_of_zone": 3.7, "modes_as_cm-1_and_gruneisen_parameter": [[85, -1.2], [92, -1.2], [103, -1.0], [117, -1.1], [280, 0.86], [322, 0.83], [391, 1.15], [397, 1.12], [398, 1.17], [452, 1.23], [469, 1.21], [487, 1.25]]}, {"at": "q = (1/3, 1/6, 1/6)", "percent_of_zone": 29.6, "modes_as_cm-1_and_gruneisen_parameter": [[105, -0.4], [123, 0.1], [150, 0.0], [183, -0.01], [231, 0.73], [274, 0.97], [356, 1.23], [385, 1.28], [402, 1.17], [445, 1.25], [465, 1.32], [476, 1.26]]}, {"at": "q = (1/3, 1/6, 1/2)", "percent_of_zone": 14.8, "modes_as_cm-1_and_gruneisen_parameter": [[111, -0.5], [112, -0.5], [136, 0.1], [173, 0.03], [249, 0.83], [277, 0.86], [374, 1.21], [377, 1.2], [402, 1.19], [447, 1.23], [460, 1.3], [483, 1.28]]}, {"at": "q = (1/2, 1/3, 1/6)", "percent_of_zone": 14.8, "modes_as_cm-1_and_gruneisen_parameter": [[115, -1.0], [135, -0.8], [147, -0.2], [187, -0.39], [286, 0.98], [290, 0.93], [374, 1.3], [380, 1.19], [402, 1.15], [439, 1.4], [444, 1.42], [463, 1.37]]}, {"at": "q = (1/2, 1/3, 1/2)", "percent_of_zone": 7.4, "modes_as_cm-1_and_gruneisen_parameter": [[135, -0.2], [153, -0.2], [157, 0.1], [213, -0.16], [268, 0.96], [284, 0.86], [352, 1.21], [360, 1.25], [403, 1.29], [437, 1.41], [438, 1.4], [466, 1.41]]}]}, "ground_state": {"method": "r²SCAN", "program": "dft", "energy_above_hull_meV_per_atom": 8, "magnetic_order": "none"}, "notes_on_the_results": {"notes": ["As a check, a set that samples the zone more coarsely (6 special wavevectors, in supercells of up to 16 atoms) gives a mean coefficient of 3.6 × 10⁻⁶/K and a mean Grüneisen parameter of 0.59. Along an axis the two sets' coefficients differ by up to 0.1 × 10⁻⁶/K. Both sets were chosen by the learned potentials PET-OMAD and PET-MAD, which give 3.1 and 4.6 × 10⁻⁶/K for the mean coefficient, on structures that the potentials relaxed and DFT didn't.", "In the coarser set of wavevectors, the Grüneisen parameters of the groups of modes differ by up to 0.04, and their mean frequencies by up to 1%.", "Modes with a negative Grüneisen parameter cancel 16% of what the rest adds to the mean coefficient. In the coarser set that share is 17%.", "In DFT the crystal has no imaginary mode at the wavevectors that were calculated for these numbers, near the volume that zero-point motion gives it. It is stable throughout the zone in the learned potentials PET-OMAD, PET-MAD and PET-OMat, on structures that the potentials relaxed and DFT didn't.", "A separate calculation of its harmonic spectrum, by frozen waves, found no imaginary mode at its own wavevectors.", "The remaining notes are on the crystal's structure and ground state.", "At its size, the gap in r²SCAN is typically 20 to 40% too narrow, by our tests, and can be under half the real one."]}, "run_times": {"this_property": ["The learned potential PET-OMAD, relaxation, and quasi-harmonic phonons in supercells (4-atom unit cell): 55 s on 4 vCPUs (Intel Xeon).", "The learned potential PET-MAD, relaxation, and quasi-harmonic phonons in supercells (4-atom unit cell): 79 s on 4 vCPUs (Intel Xeon).", "The learned potential PET-OMat, relaxation, and quasi-harmonic phonons in supercells (4-atom unit cell): 84 s on 4 vCPUs (AMD EPYC).", "r²SCAN single point, 12 runs (4 atoms, 640 k-points): 6 to 11 s each on 4 vCPUs (AMD EPYC), summing to 1.7 min.", "r²SCAN single point, 304 runs: from 8 s (8 atoms, 324 k-points) to 48 s (24 atoms, 108 k-points) on 16 vCPUs (AMD EPYC), summing to 2.2 h.", "Together these used 36 vCPU-hours."]}}